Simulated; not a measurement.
{"material": "amorphous Si₄₆Se₅₄", "family": "selector and phase-change alloys", "design": {"base": "Se", "second": "Si", "second_percent": 46, "third": null, "third_percent": 0, "fourth": null, "fourth_percent": 0}, "nominal_atomic_percent": {"Se": 54.0, "Si": 46.0}, "method": "One cell of this glass, which learned potentials quenched from the melt and DFT then relaxed. One cell's values scatter about the glass's. The melts were cooled under a load, which was chosen to bring six trial glasses near their measured densities. So fast a quench leaves more disorder than a real glass has, and the composition may really crystallise or unmix. VASP then calculated the cells in r²SCAN+rVV10 at one k-point, without spin. A cell counts as relaxed if no force is over 0.15 eV/Å. A learned potential proposes how the ions follow a strain or a field, and directions in which it slides are pinned. That can leave one cell's modulus a fifth too high. The moduli are Voigt's averages, an upper bound. Neighbours are counted within 0.4 Å of the sum of their covalent radii but not across four-membered rings, and their means are over the atoms. The mean bond length averages each kind of bond's median. The formation energy is from the elements' crystals and molecules, whose runs had their own cutoff and k-meshes, with no correction. The electrons' responses are plain r²SCAN's. The spectrum is of independent electrons on a finer mesh, with the empty bands raised by HSE06's shift. Tauc's line is fitted where α is 100,000 to 400,000 per cm. The index is at 1550 nm, from that spectrum alone. The index leaves out the defects' absorption, below the Tauc gap or under 0.25 eV in r²SCAN. A nearly gapless cell's index can be a fifth from the others'.", "check_against_measurements": {"summary": "Against measurements on chalcogenide films and glasses, this method's mean error, and its root-mean-square error in a change, were: density 3% low and 4% (32 cases, and 1 with no value); Young's modulus 14% low and 20% (32 cases); index 7% high and 11% (18 cases); dielectric constant κ 4% high and 24% (8 cases, and 2 with no value); Tauc gap 22% low and 29% (27 cases). Over amorphous materials of all sorts, they were 1% high and 2% for 50 bond lengths, and 1% high and 13% for 53 coordination numbers. Between like materials the Tauc gap did no better than predicting no change. There were too few cases to judge dielectric constant κ. No formation energy or thermal conductivity was compared.", "properties": {"density": {"bar": "met", "least_change_taken_as_resolved": "10%"}, "Young's modulus": {"bar": "missed, with an error in a change of 20%, against a bar of 13% and 44% for predicting no change", "least_change_taken_as_resolved": "22%"}, "refractive index": {"bar": "missed, with an error in a change of 11%, against a bar of 3.5% and 22% for predicting no change", "least_change_taken_as_resolved": "13%"}, "mean bond length": {"bar": "missed, with an error in a change of 2.7% among films, against a bar of 2% and 22% for predicting no change", "least_change_taken_as_resolved": "4%"}, "mean coordination number": {"bar": "missed, with an error in a change of 13% (15% among films), against a bar of 10% and 69% for predicting no change", "least_change_taken_as_resolved": "17%"}}, "failed": {"Tauc gap, between like materials": "an error in a change of 29%, against a bar of 9% and 24% for predicting no change"}}, "atoms_in_the_cell": {"Se": 54, "Si": 46}, "density_g_per_cm3": 2.941, "youngs_modulus_gpa": 22.075, "mean_coordination": 2.94, "mean_bond_length_angstrom": 2.313, "formation_energy_ev_per_atom": -0.287, "static_dielectric_constant": 6.331, "refractive_index": 2.271, "tauc_gap_ev": 2.214, "bulk_modulus_gpa": 12.381, "shear_modulus_gpa": 9.176, "electronic_dielectric_constant": 4.957, "hse06_gap_between_levels_at_gamma_ev": 2.113, "failures": [], "structure_from_the_learned_potential": {"cubic_cell_side_angstrom": 14.555, "positions_angstrom": {"Se": [[6.456, 2.58, 11.774], [12.912, 13.946, 13.905], [6.744, 5.661, 1.483], [8.64, 7.59, 7.525], [14.075, 8.37, 6.088], [8.778, 13.818, 6.307], [2.303, 5.628, 6.781], [8.61, 8.836, 11.22], [6.521, 10.71, 7.699], [9.642, 0.847, 13.191], [5.557, 11.552, 13.365], [0.482, 11.088, 3.689], [11.278, 3.05, 10.564], [11.331, 6.807, 9.515], [8.08, 5.217, 10.313], [5.803, 7.987, 5.151], [0.632, 1.772, 12.19], [8.544, 0.333, 9.842], [9.864, 11.138, 8.884], [9.435, 3.07, 1.436], [0.38, 5.254, 12.822], [3.056, 12.823, 1.191], [0.31, 9.863, 9.692], [9.667, 10.447, 5.461], [12.425, 12.871, 6.833], [7.563, 3.476, 4.321], [11.675, 10.835, 11.936], [4.112, 0.361, 12.817], [13.898, 6.066, 1.42], [12.927, 2.592, 1.036], [10.94, 7.263, 3.502], [11.153, 1.715, 4.43], [6.747, 14.273, 0.917], [1.771, 8.563, 0.531], [10.042, 8.733, 0.048], [3.95, 1.565, 2.546], [11.617, 11.333, 1.972], [3.02, 6.117, 2.958], [0.651, 12.771, 11.168], [13.221, 1.89, 7.564], [12.147, 5.025, 6.145], [5.5, 7.278, 8.875], [14.387, 6.179, 9.261], [2.964, 4.164, 10.096], [1.882, 3.857, 0.71], [3.54, 11.078, 5.315], [5.785, 6.98, 12.692], [12.048, 14.137, 10.449], [0.184, 3.141, 3.954], [10.799, 5.465, 13.172], [9.477, 2.906, 7.411], [5.066, 9.314, 1.967], [3.859, 11.469, 10.318], [13.88, 14.131, 3.339]], "Si": [[2.551, 9.903, 9.28], [13.984, 14.405, 11.946], [13.198, 4.241, 2.623], [2.088, 5.981, 9.009], [11.513, 2.868, 6.371], [14.283, 12.119, 14.374], [10.242, 12.133, 6.863], [3.632, 4.182, 13.858], [11.911, 0.125, 8.107], [8.616, 9.88, 7.445], [9.761, 3.392, 3.684], [9.604, 0.68, 7.868], [3.412, 11.201, 12.566], [3.112, 9.583, 7.05], [2.22, 7.97, 3.98], [12.117, 9.408, 0.743], [9.125, 7.159, 9.739], [10.6, 8.88, 12.383], [2.067, 1.634, 1.169], [14.139, 6.863, 11.45], [1.921, 0.489, 13.651], [1.749, 7.784, 6.227], [5.074, 2.375, 13.532], [8.335, 2.827, 13.164], [12.89, 7.867, 2.413], [3.435, 7.766, 9.736], [5.311, 8.822, 7.209], [10.308, 1.086, 11.082], [7.265, 3.468, 2.017], [11.4, 5.072, 3.967], [13.365, 10.198, 13.355], [3.624, 7.309, 11.99], [14.529, 1.53, 2.313], [0.007, 8.838, 3.856], [2.546, 5.218, 12.085], [4.174, 9.229, 4.08], [0.371, 9.047, 11.884], [11.799, 6.953, 11.738], [13.772, 12.129, 2.123], [9.625, 4.192, 11.708], [5.782, 1.812, 1.15], [2.472, 9.065, 12.957], [1.794, 12.711, 13.499], [3.72, 7.548, 1.321], [4.983, 5.991, 0.039], [4.874, 13.327, 0.02]]}}, "structure_relaxed_by_dft": {"cubic_cell_side_angstrom": 14.64, "positions_angstrom": {"Se": [[6.528, 2.619, 11.859], [12.929, 13.957, 13.953], [6.763, 5.706, 1.449], [8.65, 7.608, 7.649], [14.179, 8.453, 6.067], [8.874, 13.885, 6.402], [2.269, 5.647, 6.849], [8.709, 8.859, 11.343], [6.547, 10.709, 7.768], [9.719, 0.875, 13.284], [5.53, 11.726, 13.384], [0.601, 11.108, 3.543], [11.367, 3.088, 10.664], [11.413, 6.869, 9.574], [8.171, 5.242, 10.425], [5.752, 7.968, 5.227], [0.502, 1.796, 12.324], [8.626, 0.381, 9.915], [9.876, 11.171, 9.01], [9.503, 3.151, 1.399], [0.356, 5.275, 12.909], [3.06, 12.973, 1.153], [0.3, 9.911, 9.796], [9.752, 10.479, 5.591], [12.488, 12.897, 6.967], [7.626, 3.565, 4.28], [11.816, 10.879, 12.015], [4.095, 0.47, 12.825], [14.022, 6.083, 1.461], [13.034, 2.613, 0.99], [11.069, 7.307, 3.507], [11.187, 1.77, 4.412], [6.743, 14.43, 0.853], [1.792, 8.528, 0.483], [10.179, 8.789, 0.045], [3.974, 1.618, 2.527], [11.759, 11.34, 2.03], [2.99, 6.145, 2.96], [0.693, 12.915, 11.222], [13.317, 1.864, 7.535], [12.281, 5.028, 6.135], [5.511, 7.282, 8.955], [14.47, 6.197, 9.339], [2.971, 4.206, 10.228], [1.877, 3.841, 0.684], [3.534, 11.079, 5.394], [5.758, 7.042, 12.745], [12.104, 14.24, 10.514], [0.167, 3.114, 3.932], [10.877, 5.528, 13.256], [9.583, 2.916, 7.464], [5.054, 9.349, 2.019], [3.83, 11.499, 10.375], [13.975, 14.214, 3.303]], "Si": [[2.543, 9.902, 9.361], [14.004, 14.48, 11.997], [13.265, 4.241, 2.613], [2.079, 5.99, 9.09], [11.592, 2.877, 6.37], [14.368, 12.205, 14.436], [10.294, 12.178, 6.999], [3.64, 4.234, 13.94], [12.005, 0.136, 8.155], [8.654, 9.9, 7.556], [9.826, 3.47, 3.661], [9.7, 0.697, 7.94], [3.38, 11.295, 12.635], [3.11, 9.577, 7.125], [2.209, 7.973, 4.032], [12.253, 9.445, 0.743], [9.205, 7.184, 9.845], [10.73, 8.921, 12.455], [2.094, 1.616, 1.143], [14.231, 6.893, 11.529], [1.903, 0.529, 13.698], [1.752, 7.799, 6.281], [5.105, 2.454, 13.585], [8.393, 2.858, 13.3], [13.012, 7.901, 2.399], [3.43, 7.765, 9.782], [5.308, 8.833, 7.295], [10.374, 1.136, 11.176], [7.322, 3.515, 1.964], [11.487, 5.103, 3.965], [13.495, 10.235, 13.453], [3.598, 7.384, 12.052], [14.62, 1.525, 2.265], [0.033, 8.88, 3.82], [2.536, 5.293, 12.196], [4.155, 9.233, 4.129], [0.37, 9.077, 11.976], [11.884, 6.988, 11.796], [13.886, 12.21, 2.103], [9.698, 4.199, 11.825], [5.795, 1.882, 1.11], [2.474, 9.144, 13.023], [1.768, 12.838, 13.518], [3.74, 7.567, 1.328], [4.995, 6.035, 0.029], [4.857, 13.514, 14.598]]}}, "run_times": ["melt and quench on a learned NEP in LAMMPS, and an anneal on PET-MAD-S 1.6, 6 runs (100 atoms): 704 to 784 s each on 4 vCPUs (Intel Xeon).", "r²SCAN+rVV10 relaxation in VASP, 6 runs (100 atoms): 498 to 1,082 s each on 16 vCPUs (AMD EPYC, Intel Xeon).", "r²SCAN response to a field in VASP, 4 runs (100 atoms): 1,258 to 2,238 s each on 16 vCPUs (AMD EPYC, Intel Xeon).", "r²SCAN+rVV10 force constants in VASP, 4 runs (100 atoms): 417 to 714 s each on 16 vCPUs (AMD EPYC, Intel Xeon).", "r²SCAN+rVV10 elastic constants in VASP, 6 runs (100 atoms): 905 to 1,421 s each on 16 vCPUs (AMD EPYC, Intel Xeon).", "HSE06 levels in VASP, 4 runs (100 atoms): 92 to 186 s each on 16 vCPUs (AMD EPYC, Intel Xeon).", "r²SCAN optical spectrum in VASP, 4 runs (100 atoms): 433 to 584 s each on 16 vCPUs (AMD EPYC, Intel Xeon)."]}